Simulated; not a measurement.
{"formula": "Dy3Se4", "space_group": "I-43d", "property": "optical response and colour of a metal", "method": {"name": "r²SCAN", "program": "our DFT code", "known_error": "In our tests on 21 metals, its reflectance near 633 nm missed the measured one by 4 percentage points in the median, but by 19 to 28 in copper, TiN and AuAl₂, and in an earlier test by 38 in VN."}, "notes": ["The spectrum is that of independent particles, without local fields or spin–orbit coupling. The free electrons' damping isn't calculated, but taken as 0.1 eV. The transitions between bands are smeared by 0.1 eV, and their lifetimes, which would smooth peaks and dips, are left out.", "A reflectance is a flat surface's at normal incidence, and the colour is that of its mirror reflection in daylight. They and ε are means over polarisations. The film is free-standing and has that mean ε, and the sunlight is AM1.5G. The sphere is far smaller than the wavelength, and a value for a range is a mean over photon energy.", "The 4f electrons of Dy are held in the core, so every transition from or to them is missing.", "The lowest plasmon is taken as the first energy at which ε₁ rises through zero with an ε₂ under 2, or under 5 if that zero is sharp. The strongest peak of energy loss can lie far higher. Over 8 eV ε₁ often grazes zero, so the plasmon can be many eV wide, and another zero could have counted. Its energy hasn't been tested against measurement.", "The remaining notes are on the crystal's structure and ground state.", "A real form can lie above another if it is made at high pressure or temperature. DFT can also misrank two forms, as r²SCAN puts rutile above anatase, and hcp Co above bcc.", "Dy is calculated as trivalent, with its 4f electrons held in the core, so their moment and levels are left out. Its PAW file is pslibrary's, regenerated with an added f projector that was set by agreement with VASP."], "values": {"unscreened_plasma_energy_of_free_electrons_eV": 2.56, "lowest_plasmon_eV": 18.09, "interband_onset_eV": null, "reflectance_percent": {"450 nm": 26, "550 nm": 19, "633 nm": 22, "650 nm": 22}, "permittivity_at_633_nm": {"ε1": 5.3, "ε2": 3.8}, "interband_ε2": {"0.5 eV": 15, "0.75 eV": 3.4, "1 eV": 7.3, "1.25 eV": 5.5, "1.5 eV": 2.3, "2 eV": 3.6, "3 eV": 2.4, "5 eV": 11}, "colour_CIELAB": {"L*": 52, "a*": 6, "b*": -10, "C*": 12}, "sunlight_absorbed_by_an_opaque_piece_percent": 70, "daylight_through_a_10_nm_film_percent": 73, "absorption_of_a_small_sphere_in_water_um2_per_um3": {"400 to 700 nm": 4.8, "700 to 1350 nm": 11}, "mean_interband_ε2_from_800_to_2500_nm": 5.9}, "structure": {"cell": {"a": 8.655}, "sites": [["Dy", "12a", 0.375, 0, 0.25], ["Se", "16c", 0.0705, 0.0705, 0.0705]], "relaxed_in": "r²SCAN", "starting_structure": "a calculated one from the Materials Project"}, "ground_state": {"method": "r²SCAN", "program": "our DFT code", "energy_above_hull_meV_per_atom": 124, "magnetic_order_without_4f_moments": "none"}, "notes_on_the_results": {"notes": ["The mean ε₁ first rises through zero at 0.89 eV, but with an ε₂ of 5.6 that is too damped to count as a plasmon. The lowest zero that is sharp, or has little loss, is the plasmon at 18.09 eV.", "Up to 8 eV, the mean ε₂ of the transitions between bands has local peaks of 9.0 at 1.1 eV, 3.9 at 1.8 eV and 15 at 4.7 eV. It is already over 1 at 0.3 eV, the lowest energy that is looked at, so no onset is given. But it falls under 1 higher up. Counting only energies below 5 eV, it stays there longest from 2.59 eV, and that stretch ends at 2.80 eV. A clear window, in which it stays under 1 just above the plasmon, is looked for only where the plasmon lies under 5 eV.", "Between 0.5 and 5 eV, a small sphere of it in water absorbs with its most prominent peak at 0.81 eV, where its cross-section for each volume is 19 μm² per μm³ and ε is −3.7 + 4.6i. By 5 eV that cross-section has risen further, to 38. The sphere's plasmon needs ε₁ near −3.5 and a small ε₂.", "The remaining notes are on the crystal's structure and ground state.", "The crystal lies 124 meV per atom above another structure of this formula, one built by analogy with a form of Dy₃Se₂S₂, in space group C2/m."]}, "run_times": {"this_property": ["Our DFT code, r²SCAN single point with independent-particle optics (14 atoms, 6×6×6 k-mesh, 222 bands, k·p interpolation between the k-points): 1.9 min on 4 vCPUs (AMD EPYC)."]}}